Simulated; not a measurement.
{"material": "TiN(001) on Sc₂O₃(110) (bixbyite structure)", "family": "metal films on oxides and halides", "design": {"metal": "TiN(001)", "substrate": "Sc2O3(110)"}, "interface": "TiN(001) on Sc₂O₃(110) (bixbyite structure)", "metal_structure": "rock salt", "model": "A clean film on a clean face, at 0 K. It is strained to a common cell with at least six of its atoms to a layer, and never to a smaller one or a multiple of that, even where the two lattices match, so it usually meets the face at many different sites. The work of adhesion is the work to part them, or twice the metal's surface energy if that is less. The contact angle follows from it by the Young–Dupré equation.", "method": "r²SCAN+rVV10 with PAW at 450 eV, in the DFT code. The learned potential PET-MAD searched for the face's reconstruction and the film's placing, and DFT relaxed the lowest that it found, with the ceramic's lower half held and the film's outer layers rigid. There is no dipole correction. Each material's crystal and surface energy, and an insulator's band edges, were calculated once beforehand, and aren't among this design's timed runs.", "check_against_measurements": {"summary": "The work of adhesion was compared with published wetting, mostly read at second hand (Harding 1970, Ogino 1973, Li 1992, Gladkikh 2015, and others). Nearly all is of liquid drops, whose works were divided by 0.78, the median ratio of the liquids' measured tensions to the calculated surface energies. On 46 pairs, changes were 0.73 J/m² off, against 0.84 for predicting none, but changes of substrate alone were no better than predicting none, and Fe, Co and Ni on silica came out about 1 J/m² too low. So the least change is supported only for a change of metal. A single contact angle, fitted to all pairs, does better, at 0.60. Pairs that reacted in the laboratory were left out, though some are allowed here, such as Ti on MgO. The angle was not scored, and the height and the barrier are unchecked. Three pairs that were found later, on Y₂O₃ and BaTiO₃, were missed by 0.4 to 0.6 J/m², and leave those figures nearly as they are. Only 16 of the listed crystals were compared, so the rest are unchecked, as are films of Sb, Bi and compounds.", "properties": {"work of adhesion": {"bar": "missed, with an error in a change of 0.73 J/m² where at most 0.45 was allowed, and 73% of signs right where 80% were needed", "least_change_taken_as_resolved": "0.8 J/m²"}}, "failed": {"a work of adhesion's change between two substrates": "an error in a change of 0.68 J/m², against a bar of 0.45 and 0.60 for predicting no change"}}, "known_limit": "The work to part is the strained film's, while the metal's surface energy is the unstrained one. The contact angle, the cap on the work of adhesion and any interface energy therefore mix the two, and may be biased where the strain changes the film's area by over 5%, as it does in this cell. The size of that bias wasn't calculated.", "warnings": ["The film is perfectly ordered, and none of its elements is let gather at a face. Its contact angle is only formal.", "To fit the cell, the film is strained by over 7% in one direction, far more than a thick film would hold. The work to part is that strained film's, while the metal's surface energy, which sets the contact angle and caps the work of adhesion, is the unstrained one."], "work_of_adhesion_J_per_m2": 1.6, "work_to_part_J_per_m2": 1.6, "work_to_part_before_sides_relax_J_per_m2": 2.32, "work_to_part_by_PET_MAD_J_per_m2": 1.41, "contact_angle_degrees": 96, "metal_surface_energy_J_per_m2": 1.78, "ceramic_surface_energy_mean_of_both_faces_J_per_m2": 1.65, "first_layer_above_highest_ceramic_atom_angstrom": 1.97, "first_layer_to_nearest_ceramic_atom": {"N–Sc": {"least_angstrom": 2.09, "mean_angstrom": 2.79}, "N–O": {"least_angstrom": 2.67, "mean_angstrom": 2.84}, "Ti–Sc": {"least_angstrom": 2.71, "mean_angstrom": 3.02}, "Ti–O": {"least_angstrom": 1.99, "mean_angstrom": 2.4}}, "in_the_top_angstrom_of_a_cell_of_the_bare_face": "6 O and 4 Sc", "area_angstrom2": 136.2, "film_principal_strains": [0.0907, -0.0008], "angle_as_laid_between_film_shortest_in_plane_bond_and_face_shortest_repeat_degrees": 0.0, "k_mesh": [3, 2, 1], "electron_barrier_with_HSE06_edges_eV": 1.39, "ceramic_HSE06_gap_on_its_mesh_eV": 5.7, "barrier_range_over_the_middle_atoms_eV": 0.23, "barrier_definition": "The bulk's HSE06 conduction edge, lined up on the electrostatic potential at the slab's middle atoms, less the slab's r²SCAN+rVV10 Fermi level. The range is the span of those atoms' line-ups. That span is between single sites of a thin, relaxed slab, and isn't the mean's error. In 173 test designs the innermost atoms alone moved the mean by at most about 0.25 eV.", "bulk_HSE06_and_r2SCAN_edges_seconds_on_16_CPUs": 738, "structure_relaxed_by_PET_MAD": {"cell_angstrom": [[8.498, 0.0, 0.0], [2.833, 16.025, 0.0], [0.0, 0.0, 31.813]], "elements": ["Sc", "Sc", "O", "O", "O", "O", "O", "O", "Sc", "Sc", "Sc", "Sc", "O", "O", "O", "O", "O", "O", "Sc", "Sc", "O", "O", "Sc", "Sc", "O", "O", "O", "O", "Sc", "Sc", "Sc", "Sc", "O", "O", "O", "O", "Sc", "Sc", "O", "O", "Sc", "Sc", "O", "O", "O", "O", "O", "O", "Sc", "Sc", "Sc", "Sc", "O", "O", "O", "O", "O", "O", "Sc", "Sc", "O", "O", "Sc", "Sc", "O", "O", "O", "O", "Sc", "Sc", "Sc", "Sc", "O", "O", "O", "O", "Sc", "Sc", "O", "O", "Sc", "Sc", "O", "O", "O", "O", "O", "O", "Sc", "Sc", "Sc", "Sc", "O", "O", "O", "O", "O", "O", "Sc", "Sc", "O", "O", "Sc", "Sc", "O", "O", "O", "O", "Sc", "Sc", "Sc", "Sc", "O", "O", "O", "O", "Sc", "Sc", "O", "O", "Sc", "Sc", "O", "O", "O", "O", "O", "O", "Sc", "Sc", "Sc", "Sc", "O", "O", "O", "O", "O", "O", "Sc", "Sc", "O", "O", "Sc", "Sc", "O", "O", "O", "O", "Sc", "Sc", "Sc", "Sc", "O", "O", "O", "O", "Sc", "Sc", "O", "O", "Ti", "Ti", "Ti", "Ti", "Ti", "Ti", "Ti", "Ti", "Ti", "Ti", "Ti", "Ti", "Ti", "Ti", "N", "N", "N", "N", "N", "N", "N", "N", "N", "N", "N", "N", "N", "N", "Ti", "Ti", "Ti", "Ti", "Ti", "Ti", "Ti", "Ti", "Ti", "Ti", "Ti", "Ti", "Ti", "Ti", "N", "N", "N", "N", "N", "N", "N", "N", "N", "N", "N", "N", "N", "N", "Ti", "Ti", "Ti", "Ti", "Ti", "Ti", "Ti", "Ti", "Ti", "Ti", "Ti", "Ti", "Ti", "Ti", "N", "N", "N", "N", "N", "N", "N", "N", "N", "N", "N", "N", "N", "N", "Ti", "Ti", "Ti", "Ti", "Ti", "Ti", "Ti", "Ti", "Ti", "Ti", "Ti", "Ti", "Ti", "Ti", "N", "N", "N", "N", "N", "N", "N", "N", "N", "N", "N", "N", "N", "N"], "positions_angstrom": [[1.056, 5.086, 5.617], [6.721, 13.098, 5.617], [5.356, 1.201, 5.5], [2.523, 9.213, 5.5], [4.778, 6.732, 5.508], [10.444, 14.744, 5.508], [8.932, 7.026, 5.58], [6.099, 15.039, 5.58], [4.031, 2.662, 5.794], [9.697, 10.674, 5.794], [6.845, 6.725, 5.796], [4.013, 14.737, 5.796], [0.856, 0.672, 5.874], [6.522, 8.684, 5.874], [7.66, 4.728, 5.83], [4.827, 12.741, 5.83], [2.112, 3.327, 5.669], [7.778, 11.339, 5.669], [7.277, 0.722, 5.96], [4.444, 8.734, 5.96], [4.845, 3.979, 7.0], [10.511, 11.991, 7.0], [1.596, 7.855, 7.01], [7.261, 15.867, 7.01], [2.138, 5.746, 7.156], [7.804, 13.758, 7.156], [7.808, 2.316, 7.304], [4.976, 10.328, 7.304], [4.238, 5.977, 7.326], [9.903, 13.99, 7.326], [1.361, 2.012, 7.245], [7.027, 10.024, 7.245], [3.474, 1.665, 7.42], [9.14, 9.677, 7.42], [6.303, 6.198, 7.683], [3.47, 14.211, 7.683], [6.873, 4.112, 7.621], [4.04, 12.124, 7.621], [3.655, 7.965, 7.674], [9.321, 15.977, 7.674], [4.021, 3.147, 8.888], [9.687, 11.16, 8.888], [0.818, 0.73, 8.933], [6.483, 8.743, 8.933], [9.319, 7.304, 8.915], [6.487, 15.316, 8.915], [1.894, 3.238, 8.996], [7.559, 11.25, 8.996], [1.614, 5.288, 9.134], [7.28, 13.3, 9.134], [7.296, 1.279, 9.107], [4.464, 9.291, 9.107], [8.089, 4.862, 9.195], [5.256, 12.874, 9.195], [3.776, 5.174, 9.267], [9.442, 13.186, 9.267], [6.062, 3.002, 9.269], [3.229, 11.015, 9.269], [7.292, 6.878, 9.362], [4.459, 14.89, 9.362], [6.336, 0.096, 10.507], [3.503, 8.108, 10.507], [1.61, 1.864, 10.559], [7.275, 9.876, 10.559], [3.761, 2.042, 10.587], [9.427, 10.054, 10.587], [6.078, 5.863, 10.77], [3.245, 13.876, 10.77], [7.081, 16.023, 10.808], [9.914, 8.01, 10.808], [7.076, 4.009, 10.836], [4.243, 12.021, 10.836], [8.086, 2.149, 10.91], [5.254, 10.161, 10.91], [1.897, 5.97, 11.083], [7.562, 13.982, 11.083], [4.046, 6.153, 11.085], [9.712, 14.165, 11.085], [7.829, 7.912, 11.157], [4.996, 15.924, 11.157], [6.878, 1.15, 12.289], [4.059, 9.155, 12.297], [8.072, 4.99, 12.451], [5.279, 13.001, 12.444], [1.868, 2.826, 12.44], [7.576, 10.848, 12.444], [6.05, 3.139, 12.475], [3.253, 11.15, 12.504], [6.872, 6.731, 12.544], [4.057, 14.733, 12.539], [4.022, 2.724, 12.566], [9.725, 10.73, 12.568], [3.74, 4.772, 12.691], [9.438, 12.79, 12.682], [4.836, 0.727, 12.742], [2.018, 8.741, 12.748], [4.831, 7.278, 12.755], [10.527, 15.306, 12.747], [1.596, 4.88, 12.819], [7.306, 12.899, 12.845], [4.872, 16.026, 14.014], [7.718, 7.996, 13.992], [7.218, 3.861, 14.044], [4.48, 11.871, 14.043], [7.766, 1.797, 14.067], [5.03, 9.79, 14.041], [2.124, 6.318, 14.279], [7.884, 14.34, 14.32], [1.374, 2.009, 14.282], [7.111, 10.024, 14.274], [4.217, 5.989, 14.298], [9.959, 14.014, 14.283], [6.317, 5.69, 14.391], [3.529, 13.683, 14.378], [3.449, 2.254, 14.596], [9.191, 10.241, 14.629], [4.043, 0.149, 14.502], [9.722, 8.163, 14.53], [0.773, 3.991, 14.751], [6.521, 12.027, 14.763], [6.868, 7.134, 15.75], [4.062, 15.158, 15.762], [3.553, 4.817, 15.97], [9.436, 12.71, 15.964], [6.316, 3.329, 15.842], [3.698, 11.225, 15.871], [4.754, 7.248, 15.906], [10.452, 15.254, 15.921], [7.159, 1.283, 16.0], [4.437, 9.251, 15.985], [1.582, 5.264, 16.1], [7.452, 13.262, 16.163], [5.126, 0.925, 16.174], [2.368, 8.837, 16.226], [0.797, 1.204, 16.172], [6.625, 9.15, 16.121], [8.875, 6.959, 16.231], [6.153, 14.979, 16.235], [4.257, 2.934, 16.4], [10.189, 10.815, 16.404], [9.037, 4.241, 17.728], [6.65, 12.004, 17.741], [4.484, 6.083, 17.582], [10.377, 13.827, 17.454], [6.602, 6.278, 17.727], [3.977, 13.956, 17.39], [2.971, 1.924, 17.794], [8.959, 9.771, 17.964], [6.921, 4.147, 17.645], [4.474, 12.012, 17.635], [7.043, 15.996, 17.605], [9.716, 7.898, 17.745], [2.561, 6.499, 17.963], [8.468, 14.464, 17.841], [7.247, 2.077, 17.945], [4.816, 9.826, 17.983], [0.923, 2.261, 17.844], [6.913, 10.02, 17.879], [4.888, 4.139, 18.048], [2.454, 11.892, 18.06], [11.458, 16.14, 20.218], [13.892, 18.309, 20.147], [11.106, 11.931, 20.043], [13.407, 14.079, 20.157], [15.723, 16.189, 20.366], [9.52, 18.226, 20.038], [8.972, 4.458, 20.012], [11.065, 6.36, 19.998], [13.172, 9.929, 19.978], [15.443, 12.01, 20.058], [9.064, 14.087, 20.122], [13.135, 4.333, 20.042], [15.301, 6.393, 19.869], [9.073, 9.984, 20.048], [11.726, 18.297, 20.013], [11.043, 4.404, 20.019], [11.239, 14.085, 19.971], [13.612, 16.162, 20.028], [15.926, 18.254, 20.096], [6.83, 4.42, 19.935], [8.944, 6.661, 19.853], [11.13, 9.766, 20.029], [13.272, 11.929, 19.944], [15.5, 14.094, 20.081], [9.324, 16.181, 20.099], [13.169, 6.485, 19.874], [15.411, 9.813, 19.967], [9.028, 11.939, 20.044], [9.367, 16.202, 22.187], [11.613, 18.451, 22.115], [9.088, 11.81, 22.167], [11.299, 13.944, 22.136], [13.561, 16.189, 22.169], [15.879, 18.469, 22.178], [6.762, 4.579, 22.115], [8.907, 6.679, 21.963], [11.161, 9.692, 22.059], [13.331, 11.792, 22.136], [15.558, 13.905, 22.17], [10.982, 4.564, 22.153], [13.188, 6.642, 21.98], [15.398, 9.707, 22.012], [11.466, 16.189, 22.157], [13.738, 18.387, 22.154], [11.214, 11.781, 22.13], [13.432, 13.989, 22.138], [15.714, 16.19, 22.227], [9.499, 18.393, 22.112], [8.87, 4.595, 22.087], [11.056, 6.805, 21.997], [13.282, 9.551, 22.005], [15.458, 11.775, 22.112], [9.188, 14.0, 22.146], [13.126, 4.582, 22.117], [15.291, 6.8, 21.929], [9.027, 9.557, 22.028], [11.462, 16.197, 24.2], [13.687, 18.486, 24.2], [11.259, 11.619, 24.2], [13.485, 13.908, 24.2], [15.711, 16.197, 24.2], [9.438, 18.486, 24.2], [8.831, 4.751, 24.2], [11.057, 7.04, 24.2], [13.283, 9.33, 24.2], [15.508, 11.619, 24.2], [9.236, 13.908, 24.2], [13.08, 4.751, 24.2], [15.306, 7.04, 24.2], [9.034, 9.33, 24.2], [11.563, 18.486, 24.2], [10.956, 4.751, 24.2], [11.36, 13.908, 24.2], [13.586, 16.197, 24.2], [15.812, 18.486, 24.2], [6.706, 4.751, 24.2], [8.932, 7.04, 24.2], [11.158, 9.329, 24.2], [13.384, 11.619, 24.2], [15.61, 13.908, 24.2], [9.337, 16.197, 24.2], [13.182, 7.04, 24.2], [15.407, 9.329, 24.2], [9.135, 11.619, 24.2], [9.337, 16.197, 26.313], [11.563, 18.486, 26.313], [9.135, 11.619, 26.313], [11.36, 13.908, 26.313], [13.586, 16.197, 26.313], [15.812, 18.486, 26.313], [6.706, 4.751, 26.313], [8.932, 7.04, 26.313], [11.158, 9.33, 26.313], [13.384, 11.619, 26.313], [15.61, 13.908, 26.313], [10.956, 4.751, 26.313], [13.182, 7.04, 26.313], [15.407, 9.33, 26.313], [11.462, 16.197, 26.313], [13.687, 18.486, 26.313], [11.259, 11.619, 26.313], [13.485, 13.908, 26.313], [15.711, 16.197, 26.313], [9.438, 18.486, 26.313], [8.831, 4.751, 26.313], [11.057, 7.04, 26.313], [13.283, 9.33, 26.313], [15.508, 11.619, 26.313], [9.236, 13.908, 26.313], [13.08, 4.751, 26.313], [15.306, 7.04, 26.313], [9.034, 9.33, 26.313]]}, "structure_relaxed_by_DFT": {"cell_angstrom": [[8.498, 0.0, 0.0], [2.833, 16.025, 0.0], [0.0, 0.0, 31.813]], "elements": ["Sc", "Sc", "O", "O", "O", "O", "O", "O", "Sc", "Sc", "Sc", "Sc", "O", "O", "O", "O", "O", "O", "Sc", "Sc", "O", "O", "Sc", "Sc", "O", "O", "O", "O", "Sc", "Sc", "Sc", "Sc", "O", "O", "O", "O", "Sc", "Sc", "O", "O", "Sc", "Sc", "O", "O", "O", "O", "O", "O", "Sc", "Sc", "Sc", "Sc", "O", "O", "O", "O", "O", "O", "Sc", "Sc", "O", "O", "Sc", "Sc", "O", "O", "O", "O", "Sc", "Sc", "Sc", "Sc", "O", "O", "O", "O", "Sc", "Sc", "O", "O", "Sc", "Sc", "O", "O", "O", "O", "O", "O", "Sc", "Sc", "Sc", "Sc", "O", "O", "O", "O", "O", "O", "Sc", "Sc", "O", "O", "Sc", "Sc", "O", "O", "O", "O", "Sc", "Sc", "Sc", "Sc", "O", "O", "O", "O", "Sc", "Sc", "O", "O", "Sc", "Sc", "O", "O", "O", "O", "O", "O", "Sc", "Sc", "Sc", "Sc", "O", "O", "O", "O", "O", "O", "Sc", "Sc", "O", "O", "Sc", "Sc", "O", "O", "O", "O", "Sc", "Sc", "Sc", "Sc", "O", "O", "O", "O", "Sc", "Sc", "O", "O", "Ti", "Ti", "Ti", "Ti", "Ti", "Ti", "Ti", "Ti", "Ti", "Ti", "Ti", "Ti", "Ti", "Ti", "N", "N", "N", "N", "N", "N", "N", "N", "N", "N", "N", "N", "N", "N", "Ti", "Ti", "Ti", "Ti", "Ti", "Ti", "Ti", "Ti", "Ti", "Ti", "Ti", "Ti", "Ti", "Ti", "N", "N", "N", "N", "N", "N", "N", "N", "N", "N", "N", "N", "N", "N", "Ti", "Ti", "Ti", "Ti", "Ti", "Ti", "Ti", "Ti", "Ti", "Ti", "Ti", "Ti", "Ti", "Ti", "N", "N", "N", "N", "N", "N", "N", "N", "N", "N", "N", "N", "N", "N", "Ti", "Ti", "Ti", "Ti", "Ti", "Ti", "Ti", "Ti", "Ti", "Ti", "Ti", "Ti", "Ti", "Ti", "N", "N", "N", "N", "N", "N", "N", "N", "N", "N", "N", "N", "N", "N"], "positions_angstrom": [[1.056, 5.086, 5.617], [6.721, 13.098, 5.617], [5.356, 1.201, 5.5], [2.523, 9.213, 5.5], [4.778, 6.732, 5.508], [10.444, 14.744, 5.508], [8.932, 7.026, 5.58], [6.099, 15.039, 5.58], [4.031, 2.662, 5.794], [9.697, 10.674, 5.794], [6.845, 6.725, 5.796], [4.013, 14.737, 5.796], [0.856, 0.672, 5.874], [6.522, 8.684, 5.874], [7.66, 4.728, 5.83], [4.827, 12.741, 5.83], [2.112, 3.327, 5.669], [7.778, 11.339, 5.669], [7.277, 0.722, 5.96], [4.444, 8.734, 5.96], [4.845, 3.979, 7.0], [10.511, 11.991, 7.0], [1.596, 7.855, 7.01], [7.261, 15.867, 7.01], [2.138, 5.746, 7.156], [7.804, 13.758, 7.156], [7.808, 2.316, 7.304], [4.976, 10.328, 7.304], [4.238, 5.977, 7.326], [9.903, 13.99, 7.326], [1.361, 2.012, 7.245], [7.027, 10.024, 7.245], [3.474, 1.665, 7.42], [9.14, 9.677, 7.42], [6.303, 6.198, 7.683], [3.47, 14.211, 7.683], [6.873, 4.112, 7.621], [4.04, 12.124, 7.621], [3.655, 7.965, 7.674], [9.321, 15.977, 7.674], [4.021, 3.147, 8.888], [9.687, 11.16, 8.888], [0.818, 0.73, 8.933], [6.483, 8.743, 8.933], [9.319, 7.304, 8.915], [6.487, 15.316, 8.915], [1.894, 3.238, 8.996], [7.559, 11.25, 8.996], [1.614, 5.288, 9.134], [7.28, 13.3, 9.134], [7.296, 1.279, 9.107], [4.464, 9.291, 9.107], [8.089, 4.862, 9.195], [5.256, 12.874, 9.195], [3.776, 5.174, 9.267], [9.442, 13.186, 9.267], [6.062, 3.002, 9.269], [3.229, 11.015, 9.269], [7.292, 6.878, 9.362], [4.459, 14.89, 9.362], [6.336, 0.096, 10.507], [3.503, 8.108, 10.507], [1.61, 1.864, 10.559], [7.275, 9.876, 10.559], [3.761, 2.042, 10.587], [9.427, 10.054, 10.587], [6.078, 5.863, 10.77], [3.245, 13.876, 10.77], [7.081, 16.023, 10.808], [9.914, 8.01, 10.808], [7.076, 4.009, 10.836], [4.243, 12.021, 10.836], [8.086, 2.149, 10.91], [5.254, 10.161, 10.91], [1.897, 5.97, 11.083], [7.562, 13.982, 11.083], [4.046, 6.153, 11.085], [9.712, 14.165, 11.085], [7.829, 7.912, 11.157], [4.996, 15.924, 11.157], [6.866, 1.149, 12.308], [4.047, 9.157, 12.312], [8.078, 4.989, 12.417], [5.282, 13.007, 12.411], [1.862, 2.821, 12.415], [7.571, 10.848, 12.411], [6.045, 3.143, 12.453], [3.246, 11.159, 12.477], [6.869, 6.724, 12.562], [4.05, 14.73, 12.562], [4.014, 2.721, 12.587], [9.719, 10.731, 12.59], [3.741, 4.768, 12.66], [9.438, 12.79, 12.662], [4.836, 0.719, 12.725], [2.019, 8.736, 12.727], [4.831, 7.279, 12.729], [10.52, 15.304, 12.73], [1.593, 4.874, 12.842], [7.303, 12.896, 12.868], [4.861, 16.03, 13.986], [7.714, 8.001, 13.957], [7.23, 3.855, 14.048], [4.488, 11.87, 14.045], [7.767, 1.792, 14.041], [5.029, 9.792, 14.006], [2.126, 6.328, 14.248], [7.883, 14.348, 14.295], [1.37, 2.007, 14.292], [7.107, 10.024, 14.268], [4.21, 5.985, 14.3], [9.948, 14.009, 14.3], [6.313, 5.683, 14.356], [3.525, 13.683, 14.352], [3.444, 2.252, 14.564], [9.187, 10.246, 14.59], [4.035, 0.145, 14.517], [9.717, 8.16, 14.544], [0.776, 3.999, 14.716], [6.52, 12.028, 14.721], [6.858, 7.138, 15.739], [4.046, 15.168, 15.766], [3.554, 4.802, 15.906], [9.434, 12.704, 15.934], [6.326, 3.334, 15.81], [3.698, 11.23, 15.834], [4.742, 7.255, 15.859], [10.442, 15.257, 15.902], [7.144, 1.289, 16.013], [4.422, 9.257, 15.981], [1.594, 5.28, 16.126], [7.457, 13.292, 16.201], [5.112, 0.927, 16.154], [2.369, 8.837, 16.186], [0.792, 1.208, 16.15], [6.622, 9.15, 16.084], [8.871, 6.968, 16.195], [6.127, 14.994, 16.198], [4.268, 2.936, 16.4], [10.184, 10.805, 16.414], [9.04, 4.247, 17.684], [6.655, 12.009, 17.691], [4.49, 6.104, 17.569], [10.368, 13.825, 17.459], [6.607, 6.286, 17.649], [3.976, 13.954, 17.367], [2.973, 1.956, 17.749], [8.952, 9.774, 17.891], [6.925, 4.171, 17.652], [4.477, 12.002, 17.634], [6.983, 16.012, 17.614], [9.674, 7.872, 17.771], [2.549, 6.483, 17.879], [8.428, 14.469, 17.752], [7.236, 2.086, 17.908], [4.81, 9.831, 17.924], [0.91, 2.259, 17.858], [6.907, 10.019, 17.858], [4.88, 4.164, 17.991], [2.453, 11.889, 18.014], [11.47, 16.116, 20.146], [13.923, 18.345, 20.09], [11.112, 11.936, 20.0], [13.423, 14.056, 20.088], [15.746, 16.185, 20.305], [9.49, 18.239, 19.98], [8.984, 4.478, 19.951], [11.087, 6.402, 19.958], [13.151, 9.889, 19.946], [15.462, 12.019, 19.997], [9.086, 14.068, 20.092], [13.143, 4.345, 19.984], [15.315, 6.446, 19.843], [9.08, 9.943, 20.012], [11.743, 18.316, 19.978], [11.063, 4.422, 19.978], [11.244, 14.071, 19.925], [13.629, 16.162, 19.955], [15.949, 18.262, 20.039], [6.841, 4.441, 19.882], [8.96, 6.743, 19.796], [11.125, 9.718, 19.973], [13.276, 11.903, 19.89], [15.513, 14.086, 20.034], [9.34, 16.176, 20.046], [13.182, 6.536, 19.811], [15.411, 9.766, 19.93], [9.028, 11.924, 20.004], [9.39, 16.231, 22.15], [11.624, 18.464, 22.045], [9.101, 11.773, 22.12], [11.318, 13.921, 22.087], [13.57, 16.191, 22.124], [15.883, 18.502, 22.13], [6.78, 4.584, 22.046], [8.919, 6.726, 21.903], [11.158, 9.634, 22.016], [13.339, 11.768, 22.069], [15.565, 13.875, 22.121], [10.978, 4.583, 22.104], [13.205, 6.684, 21.939], [15.396, 9.66, 21.958], [11.479, 16.187, 22.075], [13.743, 18.4, 22.089], [11.221, 11.751, 22.069], [13.452, 13.978, 22.064], [15.723, 16.191, 22.16], [9.5, 18.4, 22.045], [8.878, 4.62, 22.024], [11.072, 6.842, 21.951], [13.277, 9.496, 21.958], [15.467, 11.745, 22.045], [9.206, 13.987, 22.087], [13.135, 4.61, 22.05], [15.308, 6.839, 21.894], [9.026, 9.507, 21.98], [11.469, 16.192, 24.136], [13.695, 18.481, 24.136], [11.267, 11.614, 24.136], [13.493, 13.903, 24.136], [15.718, 16.192, 24.136], [9.446, 18.481, 24.136], [8.839, 4.746, 24.136], [11.065, 7.035, 24.136], [13.29, 9.324, 24.136], [15.516, 11.614, 24.136], [9.244, 13.903, 24.136], [13.088, 4.746, 24.136], [15.314, 7.035, 24.136], [9.041, 9.324, 24.136], [11.57, 18.481, 24.136], [10.963, 4.746, 24.136], [11.368, 13.903, 24.136], [13.594, 16.192, 24.136], [15.82, 18.481, 24.136], [6.714, 4.746, 24.136], [8.94, 7.035, 24.136], [11.166, 9.324, 24.136], [13.392, 11.614, 24.136], [15.617, 13.903, 24.136], [9.345, 16.192, 24.136], [13.189, 7.035, 24.136], [15.415, 9.324, 24.136], [9.142, 11.614, 24.136], [9.345, 16.192, 26.249], [11.57, 18.481, 26.249], [9.142, 11.614, 26.249], [11.368, 13.903, 26.249], [13.594, 16.192, 26.249], [15.82, 18.481, 26.249], [6.714, 4.746, 26.249], [8.94, 7.035, 26.249], [11.166, 9.324, 26.249], [13.392, 11.614, 26.249], [15.617, 13.903, 26.249], [10.963, 4.746, 26.249], [13.189, 7.035, 26.249], [15.415, 9.324, 26.249], [11.469, 16.192, 26.249], [13.695, 18.481, 26.249], [11.267, 11.614, 26.249], [13.493, 13.903, 26.249], [15.718, 16.192, 26.249], [9.446, 18.481, 26.249], [8.839, 4.746, 26.249], [11.065, 7.035, 26.249], [13.29, 9.324, 26.249], [15.516, 11.614, 26.249], [9.244, 13.903, 26.249], [13.088, 4.746, 26.249], [15.314, 7.035, 26.249], [9.041, 9.324, 26.249]]}, "run_times": ["search of a film's placings with PET-MAD (272 atoms): 333 s on 16 vCPUs (Intel Xeon).", "r²SCAN+rVV10 relaxation of a slab (272 atoms): 593 s on 60 vCPUs (AMD EPYC).", "r²SCAN+rVV10 relaxation of a slab, 4 runs (112 to 160 atoms): 64 to 1,260 s each on 16 vCPUs (AMD EPYC, Intel Xeon).", "r²SCAN+rVV10 levels of a slab (272 atoms): 89 s on 60 vCPUs (AMD EPYC)."]}